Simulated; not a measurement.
{"material": "P4/mmm NbRu(101) on I4₁md NbAs(001)", "family": "joints between two conductors", "design": {"substrate": "NbAs", "film": "NbRu", "fit": 1}, "method": "One abrupt interface between two stoichiometric slabs in vacuum, at 0 K, with the film strained to the substrate. Indices are on the axes of each space group's standard setting. Each crystal was relaxed beforehand in r²SCAN+rVV10 in VASP. The learned potential PET-MAD ranked its faces and endings, and with D3 chose the arrangement, and but for magnetic metals and some other magnets set the film's thinning and inner displacements and each slab's far face, which DFT holds as they are. On earlier builds of our DFT code (PAW, 480 eV, dipole correction), r²SCAN+rVV10 first relaxed up to 6 Å on each side of the interface, and the same atoms of each slab alone, for up to three pairs of endings. The reported pair is the one that then had the highest work of separation less the cost of its two cuts, which is the potential's. The (001) of NbAs is cut with its metal outermost. Wherever its bare slab's outer plane isn't yet wholly of As, the method starts that slab again with its outer bilayer slid and turned over, so that each Nb lies over an atom of As in the next bilayer, and each As over one of Nb. The film is then joined to the substrate again. PET-MAD, with D3, tries 48 placings of the two relaxed slabs as rigid bodies, and r²SCAN+rVV10 relaxes the best. That cell ends 0.17 J/m² below the first, so it's reported, and its positions from the learned potential are that placing's. In the reported joined cell, NbAs's outer plane is wholly of As. The other bare slab is the search's own, and may not be its lowest.", "check_against_measurements": {"summary": "The works were compared with published values for 30 pairs. The 6 pairs of solid elements, whose values rest on estimated surface energies, were 0.27 J/m² off (root mean square), but the 24 of a metal on a carbide, nitride or boride, mostly measured as liquid drops and then raised by 28% (the median by which the solid metals' calculated surface energies exceed their liquids' measured surface tensions), were 1.3 J/m² too high on average, and their differences hardly beat predicting none (1.15 against 1.26 J/m²). The work functions of 41 faces, nearly all of elements, were 0.31 eV off, and 0.11 eV too low on average. Works between other compounds, and the distance, are unchecked. About a fifth of the library was added after this comparison: most of its magnets, ordered alloys and semimetals, every crystal of over 24 atoms, and those with Pr, Nd or a noble gas.", "properties": {"work of separation": {"bar": "missed, with an error in a change of 1.18 J/m², against a bar of 0.45 and 1.44 for predicting no change", "least_change_taken_as_resolved": "1.45 J/m²"}, "contact potential": {"bar": "missed, with an error in a change of 0.41 eV, against a bar of 0.30 and 0.82 for predicting no change", "least_change_taken_as_resolved": "0.45 eV"}}}, "warnings": ["Nothing tests how far the two crystals would react in time, or whether this interface could be grown. Other faces, endings or oxygen contents can give very different values."], "caution": "Some of these results are doubtful; see the notes after them.", "substrate": {"formula": "NbAs", "space_group": "I4_1md", "lattice_lengths_A": [3.454, 3.454, 11.718], "face": "(001)", "cells_in_the_ending": 1, "outer_planes_before_relaxing": "Nb, As at 1.0 Å, Nb at 2.9 Å", "on_the_relaxed_bare_face": "each element's outermost atom lies at a depth of 0.0 Å for As and 1.0 Å for Nb", "bare_work_function_eV": 4.45}, "film": {"formula": "NbRu", "space_group": "P4/mmm", "lattice_lengths_A": [3.039, 3.039, 3.399], "face": "(101)", "cells_in_the_ending": 1, "outer_planes_before_relaxing": "NbRu, NbRu at 2.3 Å", "on_the_relaxed_bare_face": "each element's outermost atom lies at a depth of 0.0 Å for Nb and 0.2 Å for Ru", "note": "The lattice lengths are the unstrained crystal's, and the bare levels the strained film's.", "bare_work_function_eV": 4.49}, "fit": "5 cells of NbRu(101) on 6 of NbAs(001), with [12-1] along [2-10], in 71.6 Å² and 108 atoms; the film is strained by +1.7% and +1.6% in the plane and −2.1% along its normal", "values": {"work_of_separation_J_per_m2": 2.84, "shortest_distance_across_A": 2.46, "contact_potential_eV": 0.04}, "standard_errors": {}, "definitions": {"work_of_separation_J_per_m2": "The energy to part the interface into two relaxed slabs, with the film still strained.", "shortest_distance_across_A": "The shortest distance between an atom of the substrate and one of the film.", "contact_potential_eV": "The film's work function less the substrate's, on the bare faces that join."}, "search": ["the learned potential PET-MAD, with D3's dispersion, relaxed 32 placings, and has a work of separation of 4.92 J/m² for the first joined cell, against its own bare slabs", "NbAs ends, before relaxing and in one cell of its face, in Nb, As at 1.0 Å, Nb at 2.9 Å", "NbRu ends, before relaxing and in one cell of its face, in NbRu, NbRu at 2.3 Å"], "other_endings": [], "bonding": "shortest distance across 2.46 Å (Ru–As, the film's atom first); contacts within 1.17 times their covalent radii and 0.7 Å of both atoms' shortest: Ru–As 8.4 per nm² at 2.46–2.80 Å, Nb–As 12.6 per nm² at 2.50–2.94 Å, Nb–Nb 5.6 per nm² at 3.08–3.24 Å", "structure": {"cell_A": [[3.454, 6.907, 0.0], [-6.907, 6.907, 0.0], [0.0, 0.0, 36.0]], "symbols": "As Nb As Nb As Nb As Nb As Nb As Nb As Nb As Nb As Nb As Nb As Nb As Nb As Nb As Nb As Nb As Nb As Nb As Nb As Nb As Nb As Nb As Nb As Nb As Nb Nb Ru Nb Ru Nb Ru Nb Ru Nb Ru Nb Ru Nb Ru Nb Ru Nb Ru Nb Ru Nb Ru Nb Ru Nb Ru Nb Ru Nb Ru Nb Ru Nb Ru Nb Ru Nb Ru Nb Ru Nb Ru Nb Ru Nb Ru Nb Ru Nb Ru Nb Ru Nb Ru Nb Ru Nb Ru Nb Ru", "substrate_atoms": 48, "positions_from_the_learned_potential_A": [[-1.73, 5.17, 6.54], [0.0, 10.35, 7.46], [-3.45, 5.17, 9.46], [-1.73, 3.45, 10.44], [0.0, 10.36, 12.37], [-1.73, 5.18, 13.32], [-1.73, 12.08, 16.12], [-3.45, 13.81, 15.12], [-1.73, 8.63, 6.54], [-3.45, 6.9, 7.46], [-3.45, 8.63, 9.46], [-1.73, 6.9, 10.44], [-3.45, 6.9, 12.37], [-1.73, 8.63, 13.32], [-1.73, 5.17, 16.12], [-3.45, 10.36, 15.12], [-1.73, 12.08, 6.54], [-3.45, 10.35, 7.46], [-3.45, 12.08, 9.46], [-1.73, 10.36, 10.44], [-3.45, 10.36, 12.37], [-1.73, 12.08, 13.32], [1.73, 5.17, 16.12], [-3.45, 6.9, 15.12], [-5.18, 8.63, 6.54], [-3.45, 13.81, 7.46], [0.0, 1.72, 9.46], [-5.18, 6.9, 10.44], [-3.45, 13.81, 12.37], [-5.18, 8.63, 13.32], [-5.18, 8.63, 16.12], [0.0, 10.35, 15.12], [1.72, 5.17, 6.54], [0.0, 3.45, 7.46], [0.0, 5.17, 9.46], [-5.18, 10.36, 10.44], [0.0, 3.45, 12.37], [1.73, 5.18, 13.32], [1.73, 8.63, 16.12], [0.0, 6.9, 15.12], [1.72, 8.63, 6.54], [0.0, 6.9, 7.46], [0.0, 8.63, 9.46], [1.73, 6.9, 10.44], [0.0, 6.9, 12.37], [1.73, 8.63, 13.32], [-1.73, 8.63, 16.12], [0.0, 3.45, 15.12], [-3.32, 5.31, 29.46], [-0.22, 9.46, 29.25], [-2.28, 3.23, 27.23], [-1.25, 11.53, 27.28], [-3.31, 5.26, 25.0], [-0.2, 9.41, 25.0], [-2.0, 3.09, 22.73], [-1.03, 11.03, 22.64], [-3.02, 4.77, 20.5], [0.04, 8.9, 20.56], [-2.01, 2.57, 18.34], [-0.97, 10.88, 18.47], [-5.39, 9.45, 29.46], [-5.74, 6.7, 29.25], [-4.36, 7.38, 27.23], [0.13, 1.86, 27.28], [-5.38, 9.41, 25.0], [-5.72, 6.65, 25.0], [-4.44, 6.88, 22.78], [0.22, 1.61, 22.89], [-5.2, 8.78, 20.55], [-5.45, 5.99, 20.36], [-4.11, 6.76, 18.25], [0.37, 1.16, 18.53], [-0.56, 6.69, 29.46], [-0.91, 3.94, 29.25], [0.48, 4.62, 27.23], [-1.94, 6.0, 27.28], [-0.54, 6.65, 25.0], [-0.89, 3.88, 25.0], [0.75, 4.39, 22.75], [-1.88, 5.84, 22.88], [-0.28, 6.03, 20.71], [-0.6, 3.23, 20.42], [0.71, 4.0, 18.29], [-1.67, 5.44, 18.55], [-2.63, 10.83, 29.46], [-2.98, 8.08, 29.25], [-1.59, 8.76, 27.23], [-4.02, 10.15, 27.28], [-2.61, 10.79, 25.0], [-2.96, 8.03, 25.0], [-1.5, 8.47, 22.78], [-3.82, 9.61, 22.67], [-2.41, 10.28, 20.45], [-2.74, 7.52, 20.53], [-1.31, 8.12, 18.36], [-3.79, 9.48, 18.48], [2.21, 8.07, 29.46], [1.85, 5.32, 29.25], [-3.67, 12.9, 27.23], [0.82, 7.38, 27.28], [2.22, 8.03, 25.0], [1.88, 5.26, 25.0], [-3.54, 12.47, 22.79], [0.86, 7.29, 22.93], [2.45, 7.33, 20.73], [2.15, 4.57, 20.4], [-3.47, 12.33, 18.23], [1.07, 6.78, 18.62]], "relaxed_positions_A": [[-1.73, 5.17, 6.54], [0.0, 10.35, 7.46], [-3.45, 5.17, 9.46], [-1.73, 3.45, 10.44], [0.01, 10.33, 12.38], [-1.71, 5.13, 13.32], [-1.68, 12.04, 16.2], [-3.36, 13.8, 15.22], [-1.73, 8.63, 6.54], [-3.45, 6.9, 7.46], [-3.45, 8.63, 9.46], [-1.73, 6.9, 10.44], [-3.44, 6.86, 12.36], [-1.71, 8.61, 13.22], [-1.74, 5.02, 16.22], [-3.44, 10.35, 15.1], [-1.73, 12.08, 6.54], [-3.45, 10.35, 7.46], [-3.45, 12.08, 9.46], [-1.73, 10.36, 10.44], [-3.45, 10.32, 12.36], [-1.71, 12.06, 13.32], [1.72, 5.11, 15.92], [-3.46, 6.78, 15.11], [-5.18, 8.63, 6.54], [-3.45, 13.81, 7.46], [0.0, 1.72, 9.46], [-5.18, 6.9, 10.44], [-3.45, 13.79, 12.4], [-5.14, 8.59, 13.33], [-5.08, 8.69, 16.2], [-0.01, 10.26, 15.2], [1.72, 5.17, 6.54], [0.0, 3.45, 7.46], [0.0, 5.17, 9.46], [-5.18, 10.36, 10.44], [0.01, 3.4, 12.4], [1.74, 5.14, 13.29], [1.66, 8.36, 16.19], [-0.06, 6.76, 15.11], [1.72, 8.63, 6.54], [0.0, 6.9, 7.46], [0.0, 8.63, 9.46], [1.73, 6.9, 10.44], [0.01, 6.86, 12.37], [1.72, 8.61, 13.34], [-1.78, 8.54, 15.85], [-0.08, 3.27, 15.23], [-3.5, 5.59, 29.37], [-0.4, 9.74, 29.16], [-2.47, 3.51, 27.13], [-1.44, 11.81, 27.18], [-3.49, 5.54, 24.91], [-0.38, 9.69, 24.91], [-2.19, 3.38, 22.62], [-1.24, 11.34, 22.58], [-3.21, 5.14, 20.48], [-0.14, 9.26, 20.52], [-2.15, 3.09, 18.14], [-1.07, 11.11, 18.41], [-5.57, 9.73, 29.37], [-5.93, 6.98, 29.16], [-4.54, 7.66, 27.13], [-0.06, 2.14, 27.18], [-5.56, 9.69, 24.91], [-5.91, 6.92, 24.91], [-4.68, 7.21, 22.65], [0.02, 1.94, 22.81], [-5.46, 9.11, 20.4], [-5.67, 6.31, 20.24], [-4.35, 7.01, 18.06], [0.14, 1.52, 18.21], [-0.74, 6.97, 29.37], [-1.09, 4.21, 29.16], [0.29, 4.89, 27.13], [-2.13, 6.28, 27.18], [-0.73, 6.92, 24.91], [-1.07, 4.16, 24.91], [0.58, 4.7, 22.63], [-2.08, 6.16, 22.81], [-0.43, 6.4, 20.61], [-0.8, 3.58, 20.33], [0.48, 4.44, 18.05], [-1.97, 5.96, 18.48], [-2.81, 11.11, 29.37], [-3.16, 8.36, 29.16], [-1.78, 9.04, 27.13], [-4.2, 10.42, 27.18], [-2.8, 11.07, 24.91], [-3.14, 8.3, 24.91], [-1.7, 8.77, 22.67], [-4.04, 9.91, 22.56], [-2.64, 10.64, 20.4], [-2.98, 7.88, 20.49], [-1.49, 8.5, 18.33], [-3.96, 9.71, 18.37], [2.02, 8.35, 29.37], [1.67, 5.59, 29.16], [-3.85, 13.18, 27.13], [0.64, 7.66, 27.18], [2.04, 8.3, 24.91], [1.69, 5.54, 24.91], [-3.76, 12.8, 22.67], [0.68, 7.58, 22.85], [2.26, 7.67, 20.6], [1.93, 4.91, 20.27], [-3.73, 12.51, 18.0], [0.86, 7.25, 18.48]], "largest_force_eV_per_A": 0.051}, "notes_on_the_results": {"warnings": ["The joined cell has rearranged, moving an atom of Nb in NbAs by 2.1 Å, and another search could end elsewhere.", "Alone, the slab of NbAs has rearranged, moving an atom of Nb by 2.1 Å, much as in the joined cell. Its bare levels are that slab's, and the work is measured against it.", "The new slab is one more start, and not a search of the face's reconstructions, and the second joined cell is one more placing. A lower joined cell would have a higher work, and could have another line-up and dipole. The comparison with measurements had each search's own bare slabs and joined cell, so it doesn't test a work that is found this way."]}, "run_times": ["structure search with the learned potential PET-MAD and D3 (108 atoms): 196 s on 16 vCPUs (AMD EPYC).", "r²SCAN+rVV10 relaxation of a slab in our DFT code, 3 runs (48 to 108 atoms): 125 to 588 s each on 16 vCPUs (Intel Xeon).", "r²SCAN+rVV10 single point of a slab in our DFT code, 3 runs (48 to 108 atoms): 53 to 199 s each on 16 vCPUs (AMD EPYC, Intel Xeon).", "r²SCAN+rVV10 single point of a slab in our DFT code, 2 runs (108 atoms): 466 to 567 s each on 16 vCPUs (Intel Xeon).", "r²SCAN+rVV10 single point of a slab in our DFT code, 3 runs (48 to 60 atoms): 45 to 80 s each on 8 vCPUs (AMD EPYC).", "r²SCAN+rVV10 relaxation of a slab in our DFT code (48 atoms): 61 s on 8 vCPUs (AMD EPYC).", "search of a film's placings with the learned potential PET-MAD and D3 (108 atoms): 98 s on 16 vCPUs (AMD EPYC).", "r²SCAN+rVV10 relaxation of a slab in our DFT code (108 atoms): 741 s on 16 vCPUs (Intel Xeon)."]}